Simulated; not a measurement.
{"formula": "K3Fe5(PO4)6", "space_group": "C2/c", "property": "band gap and magnetic moments under pressure", "method": {"name": "r²SCAN+U (U = 2.5 eV on Fe), from cells of slightly less and more volume with the shape and atoms relaxed, at 0 K", "program": "dft", "known_error": "In our tests of r²SCAN on nine mostly stiff crystals without moments, the gap's dE/d ln V was on average 1.0 eV from the measured one and its dE/dP 7 meV per GPa, though a soft crystal's error per GPa can be many times that, and those tests say nothing of a magnet's slopes."}, "notes": ["The remaining notes are on the crystal's structure and ground state.", "In our tests on oxides, the gap in r²SCAN with a U missed measured ones by 0.5 eV on average, and was about as often too wide as too narrow.", "r²SCAN+U can choose the wrong magnetic order, or give one to a crystal that really has none."], "caution": "Some of these results are doubtful; see the notes after them.", "values": {"gap_slope_with_pressure_meV_per_GPa": null, "gap_slope_with_log_volume_eV": null, "least_direct_gap_slope_with_log_volume_eV": null, "log_moment_slope_with_log_volume": null, "hydrostatic_bulk_modulus_GPa": null}, "structure": {"cell": {"a": 6.484, "b": 31.124, "c": 10.731, "beta": 90.14}, "sites": [["K", "4e", 0, 0.5596, 0.25], ["K", "8f", 0.1479, 0.1382, 0.5133], ["Fe", "4c", 0.25, 0.25, 0], ["Fe", "4e", 0, 0.307, 0.25], ["Fe", "4e", 0, 0.6895, 0.25], ["Fe", "8f", 0.2468, 0.4501, 0.078], ["P", "4e", 0, 0.2184, 0.25], ["P", "4e", 0, 0.7784, 0.25], ["P", "8f", 0.1463, 0.3511, 0.002], ["P", "8f", 0.2472, 0.4696, 0.3765], ["O", "8f", 0.0043, 0.347, 0.1148], ["O", "8f", 0.013, 0.3529, 0.8826], ["O", "8f", 0.0373, 0.2547, 0.8592], ["O", "8f", 0.0381, 0.2517, 0.1413], ["O", "8f", 0.0552, 0.055, 0.5934], ["O", "8f", 0.0643, 0.4437, 0.4277], ["O", "8f", 0.1881, 0.1941, 0.7246], ["O", "8f", 0.1885, 0.809, 0.7775], ["O", "8f", 0.2066, 0.1874, 0.0024], ["O", "8f", 0.2278, 0.1076, 0.9901], ["O", "8f", 0.2259, 0.4782, 0.2351], ["O", "8f", 0.2489, 0.4848, 0.9336]], "relaxed_in": "r²SCAN+U (U = 2.5 eV on Fe)", "starting_structure": "a measured one from the Crystallography Open Database"}, "ground_state": {"method": "r²SCAN+U", "program": "dft", "energy_above_hull_meV_per_atom": 0, "band_gap_eV": 2.31, "magnetic_order": "antiferromagnetic"}, "notes_on_the_results": {"notes": ["Under pressure the cell shears or folds, by up to 6.7%, so no slope is given.", "Its elastic constants didn't settle whether the structure is mechanically stable, and these results are for it with its symmetry kept.", "The remaining notes are on the crystal's structure and ground state.", "A non-collinear magnetic order, of which none was calculated, is likely to be lower."]}, "run_times": {"this_property": ["r²SCAN+U relaxation in a fixed cell, 9 runs (152 atoms, 18 k-points, spin-polarised): from 6.2 min (6 steps) to 30 min (8 steps) on 16 vCPUs, summing to 3.0 h."]}}